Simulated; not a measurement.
{"material": "β-Ga₂O₃/β-AlIn₀.₂₅Ga₀.₇₅O₃ on β-AlIn₀.₂₅Ga₀.₇₅O₃(010)", "family": "junctions of β-Ga₂O₃'s alloys", "design": {"substrate": "beta-AlIn0.25Ga0.75O3", "face": "010", "first": "beta-Ga2O3", "second": "beta-AlIn0.25Ga0.75O3"}, "junction": "β-Ga₂O₃/β-AlIn₀.₂₅Ga₀.₇₅O₃ on β-AlIn₀.₂₅Ga₀.₇₅O₃(010)", "structure": "β-gallia", "substrate": "β-AlIn₀.₂₅Ga₀.₇₅O₃", "face": "(010)", "method": {"program": "dft", "version": "0.2.0 for most permittivities and relaxations of superlattices", "settings": "PAW at 520 eV. Each layer is relaxed in r²SCAN as a strained bulk crystal. Its band edges are those of a dielectric-dependent hybrid, which is PBE0 with its share of exact exchange set once to the inverse of the layer's electronic permittivity in r²SCAN. r²SCAN adds the shifts from a finer k-mesh and from spin–orbit coupling. The potentials at the atoms of an r²SCAN superlattice line up the two layers, whose middles are held while the interfaces relax, and the barriers are the mean of its two interfaces'."}, "check_against_measurements": {"summary": "The barrier for electrons was compared with 10 measured junctions of β-(Al,Ga)₂O₃ on β-Ga₂O₃ (Bhuiyan et al., 2020, 2021 and 2023; Wakabayashi et al., 2018), each a valence offset from photoemission plus measured gaps, with up to 52% Al, which was rounded to eighths. Its mean error was 0.07 eV in a value and 0.12 eV in a change between two junctions, but nine of the ten come from one laboratory and are uncertain by 0.15 to 0.2 eV, and four are on (100), which isn't offered here since its calculated value depends by up to 0.2 eV on where the alloy's cell is cut. The barrier for holes, on which the type of alignment rests, failed its check, and the face's effect, alloys with In or more Al, other substrates and the gaps are unchecked.", "properties": {"barrier for electrons": {"bar": "met", "least_change_taken_as_resolved": "0.2 eV"}}, "failed": {"barrier for holes": "an error in a change of 0.133 eV, against a bar of 0.06 and 0.125 for predicting no change"}}, "warnings": "An alloy is one small ordered cell, the interfaces are undoped, and the atoms don't vibrate. Whether a layer could be grown, or would relax its strain, separate or take another structure, is untested.", "definitions": "The barrier for electrons is the second layer's conduction edge less the first's, and that for holes is the first's valence edge less the second's. Of the four methods, the last is the result, and the only one that the check against measurements speaks of. The substrate only sets the lattice in the plane. Strain is positive under tension, against a lattice that in an alloy is interpolated linearly between calculated ones.", "barriers_from_the_first_layer_into_the_second_eV": {"r²SCAN": {"electrons": 0.581, "holes": -0.166}, "HSE06": {"electrons": 0.514, "holes": -0.139}, "dielectric-dependent hybrid": {"electrons": 0.622, "holes": 0.061}, "that hybrid with spin–orbit coupling": {"electrons": 0.622, "holes": 0.061}}, "calculated_alignment": "between straddling and staggered, as one barrier is under 0.1 eV", "layers": [{"material": "β-Ga₂O₃", "is_an_ordered_model_of_an_alloy": false, "strains_along_the_cell_vectors_in_the_plane_percent": [-0.72, -0.33], "principal_strains_in_the_plane_percent": [-0.84, -0.07], "strain_along_the_growth_percent": 0.23, "mean_bonds_A": {"Ga–O": 1.994, "Ga–O in tetrahedra": 1.841}, "electronic_permittivity_r2scan": 3.76, "share_of_exact_exchange": 0.266, "orbitals_of_the_edges_r2scan": {"valence": {"O 2p": 0.986, "Ga 4p": 0.005, "Ga 3d": 0.007}, "conduction": {"O 2s": 0.32, "O 2p": 0.01, "Ga 4s": 0.66, "Ga 4p": 0.009}}, "gap_eV": {"r²SCAN": 3.082, "HSE06": 4.231, "dielectric-dependent hybrid": 5.113, "that hybrid with spin–orbit coupling": 5.113}, "structure_before_relaxing_A": {"symbols": ["O", "O", "O", "O", "O", "O", "O", "O", "O", "O", "O", "O", "Ga", "Ga", "Ga", "Ga", "Ga", "Ga", "Ga", "Ga"], "cell": [[5.767, 0.0, 0.0], [-2.839253, 11.878384, 0.0], [0.0, 0.0, 3.047267]], "positions": [[0.165893, 1.959933, 0.0], [2.75563, 2.05496, 0.0], [0.07385, 5.891679, 0.0], [2.853898, 5.986706, 0.0], [0.172117, 9.823424, 0.0], [2.761854, 9.918451, 0.0], [4.273524, 0.047514, 1.523633], [1.591743, 3.884232, 1.523633], [4.18148, 3.979259, 1.523633], [-1.253733, 7.899126, 1.523633], [1.336004, 7.994153, 1.523633], [-1.345777, 11.830871, 1.523633], [2.990816, 4.038651, 0.0], [-0.063069, 7.839734, 0.0], [1.356558, 1.900541, 1.523633], [1.57119, 9.977843, 1.523633], [4.329232, 1.069055, 0.0], [-1.401485, 10.80933, 0.0], [0.018141, 4.870138, 1.523633], [2.909606, 7.008247, 1.523633]]}, "structure_after_relaxing_A": {"symbols": ["O", "O", "O", "O", "O", "O", "O", "O", "O", "O", "O", "O", "Ga", "Ga", "Ga", "Ga", "Ga", "Ga", "Ga", "Ga"], "cell": [[5.767, 0.0, 0.0], [-2.839253, 11.878384, 0.0], [0.0, 0.0, 3.046063]], "positions": [[0.15883, 1.956554, 0.0], [2.756393, 2.057553, 0.0], [0.065084, 5.900581, 0.0], [2.862664, 5.977803, 0.0], [0.171354, 9.820831, -0.0], [2.768918, 9.921831, -0.0], [4.28229, 0.038611, 1.523031], [1.590981, 3.881639, 1.523031], [4.188544, 3.982639, 1.523031], [-1.260797, 7.895746, 1.523031], [1.336767, 7.996745, 1.523031], [-1.354543, 11.839774, 1.523031], [2.987971, 4.047449, 0.0], [-0.060224, 7.830935, 0.0], [1.359402, 1.891743, 1.523031], [1.568345, 9.986641, 1.523031], [4.329321, 1.064589, 0.0], [-1.401574, 10.813795, -0.0], [0.018053, 4.874603, 1.523031], [2.909695, 7.003781, 1.523031]]}}, {"material": "β-AlIn₀.₂₅Ga₀.₇₅O₃", "is_an_ordered_model_of_an_alloy": true, "strains_along_the_cell_vectors_in_the_plane_percent": [0.0, 0.0], "principal_strains_in_the_plane_percent": [0.0, 0.0], "strain_along_the_growth_percent": -0.3, "mean_bonds_A": {"In–O": 2.127, "Al–O": 1.948, "Ga–O in tetrahedra": 1.837, "Al–O in tetrahedra": 1.793}, "electronic_permittivity_r2scan": 3.39, "share_of_exact_exchange": 0.295, "orbitals_of_the_edges_r2scan": {"valence": {"O 2p": 0.98, "Al 3p": 0.007}, "conduction": {"O 2s": 0.287, "O 2p": 0.093, "In 5s": 0.165, "Al 3s": 0.136, "Al 3p": 0.008, "Ga 4s": 0.297, "Ga 4p": 0.012}}, "gap_eV": {"r²SCAN": 3.497, "HSE06": 4.606, "dielectric-dependent hybrid": 5.796, "that hybrid with spin–orbit coupling": 5.796}, "structure_before_relaxing_A": {"symbols": ["O", "O", "O", "O", "O", "O", "O", "O", "O", "O", "O", "O", "In", "Al", "Al", "Al", "Ga", "Al", "Ga", "Ga"], "cell": [[5.767, 0.0, 0.0], [-2.839253, 11.878384, 0.0], [0.0, 0.0, 3.021]], "positions": [[0.165893, 1.959933, 0.0], [2.75563, 2.05496, 0.0], [0.07385, 5.891679, 0.0], [2.853898, 5.986706, 0.0], [0.172117, 9.823424, 0.0], [2.761854, 9.918451, 0.0], [4.273524, 0.047514, 1.5105], [1.591743, 3.884232, 1.5105], [4.18148, 3.979259, 1.5105], [-1.253733, 7.899126, 1.5105], [1.336004, 7.994153, 1.5105], [-1.345777, 11.830871, 1.5105], [2.990816, 4.038651, 0.0], [-0.063069, 7.839734, 0.0], [1.356558, 1.900541, 1.5105], [1.57119, 9.977843, 1.5105], [4.329232, 1.069055, 0.0], [-1.401485, 10.80933, 0.0], [0.018141, 4.870138, 1.5105], [2.909606, 7.008247, 1.5105]]}, "structure_after_relaxing_A": {"symbols": ["O", "O", "O", "O", "O", "O", "O", "O", "O", "O", "O", "O", "In", "Al", "Al", "Al", "Ga", "Al", "Ga", "Ga"], "cell": [[5.767, 0.0, 0.0], [-2.839253, 11.878384, 0.0], [0.0, 0.0, 3.011911]], "positions": [[0.17774, 1.760923, 0.0], [2.657158, 1.869027, 0.0], [0.135324, 6.05225, 0.0], [2.897963, 6.174111, 0.0], [0.14248, 9.848016, 0.0], [2.740309, 9.961091, 0.0], [4.241744, -0.058562, 1.505956], [1.449574, 3.752887, 1.505956], [4.366775, 3.938039, 1.505956], [-1.149983, 7.970535, 1.505956], [1.329035, 8.120868, 1.505956], [-1.397208, 11.716723, 1.505956], [2.956943, 4.051447, 0.0], [-0.007329, 7.940137, 0.0], [1.304517, 1.725999, 1.505956], [1.546488, 10.00626, 1.505956], [4.294578, 0.975095, 0.0], [-1.430703, 10.770304, 0.0], [0.063446, 4.992491, 1.505956], [2.958625, 7.216202, 1.505956]]}}], "superlattice": {"thicknesses_A": {"β-AlIn₀.₂₅Ga₀.₇₅O₃": 10.5, "β-Ga₂O₃": 10.7}, "atoms_held": [2, 5, 9, 12, 16, 19, 22, 25, 29, 32, 36, 39, 44, 47, 50, 53, 58, 61, 64, 67, 71, 74, 78, 81, 85, 88, 93, 96, 100, 103, 107, 110, 113, 116, 121, 124, 127, 130, 135, 138], "structure_before_relaxing_A": {"symbols": ["O", "O", "O", "O", "O", "O", "O", "O", "O", "O", "O", "O", "O", "O", "O", "O", "O", "O", "O", "O", "O", "O", "O", "O", "O", "O", "O", "O", "O", "O", "O", "O", "O", "O", "O", "O", "O", "O", "O", "O", "O", "O", "In", "In", "In", "In", "Al", "Al", "Al", "Al", "Al", "Al", "Al", "Al", "Al", "Al", "Ga", "Ga", "Ga", "Ga", "Al", "Al", "Al", "Ga", "Ga", "Ga", "Ga", "Ga", "Ga", "Ga", "O", "O", "O", "O", "O", "O", "O", "O", "O", "O", "O", "O", "O", "O", "O", "O", "O", "O", "O", "O", "O", "O", "O", "O", "O", "O", "O", "O", "O", "O", "O", "O", "O", "O", "O", "O", "O", "O", "O", "O", "O", "O", "Ga", "Ga", "Ga", "Ga", "Ga", "Ga", "Ga", "Ga", "Ga", "Ga", "Ga", "Ga", "Ga", "Ga", "Ga", "Ga", "Ga", "Ga", "Ga", "Ga", "Ga", "Ga", "Ga", "Ga", "Ga", "Ga", "Ga", "Ga"], "cell": [[5.767, 0.0, 0.0], [-2.839253, 11.878384, 0.0], [0.0, 0.0, 21.202909]], "positions": [[0.17774, 1.760923, -0.0], [0.17774, 1.760923, 3.011911], [0.17774, 1.760923, 6.023822], [0.17774, 1.760923, 9.035733], [2.657158, 1.869027, 3.011911], [2.657158, 1.869027, 6.023822], [2.657158, 1.869027, 9.035733], [0.135324, 6.05225, -0.0], [0.135324, 6.05225, 3.011911], [0.135324, 6.05225, 6.023822], [0.135324, 6.05225, 9.035733], [2.897963, 6.174111, 3.011911], [2.897963, 6.174111, 6.023822], [2.897963, 6.174111, 9.035733], [0.14248, 9.848016, -0.0], [0.14248, 9.848016, 3.011911], [0.14248, 9.848016, 6.023822], [0.14248, 9.848016, 9.035733], [2.740309, 9.961091, 3.011911], [2.740309, 9.961091, 6.023822], [2.740309, 9.961091, 9.035733], [1.402491, 11.819822, 1.505956], [1.402491, 11.819822, 4.517867], [1.402491, 11.819822, 7.529778], [1.449574, 3.752887, 1.505956], [1.449574, 3.752887, 4.517867], [1.449574, 3.752887, 7.529778], [1.449574, 3.752887, 10.541689], [4.366775, 3.938039, 1.505956], [4.366775, 3.938039, 4.517867], [4.366775, 3.938039, 7.529778], [-1.149983, 7.970535, 1.505956], [-1.149983, 7.970535, 4.517867], [-1.149983, 7.970535, 7.529778], [-1.149983, 7.970535, 10.541689], [1.329035, 8.120868, 1.505956], [1.329035, 8.120868, 4.517867], [1.329035, 8.120868, 7.529778], [-1.397208, 11.716723, 1.505956], [-1.397208, 11.716723, 4.517867], [-1.397208, 11.716723, 7.529778], [-1.397208, 11.716723, 10.541689], [2.956943, 4.051447, -0.0], [2.956943, 4.051447, 3.011911], [2.956943, 4.051447, 6.023822], [2.956943, 4.051447, 9.035733], [-0.007329, 7.940137, 3.011911], [-0.007329, 7.940137, 6.023822], [-0.007329, 7.940137, 9.035733], [1.304517, 1.725999, 1.505956], [1.304517, 1.725999, 4.517867], [1.304517, 1.725999, 7.529778], [1.546488, 10.00626, 1.505956], [1.546488, 10.00626, 4.517867], [1.546488, 10.00626, 7.529778], [1.546488, 10.00626, 10.541689], [4.294578, 0.975095, -0.0], [4.294578, 0.975095, 3.011911], [4.294578, 0.975095, 6.023822], [4.294578, 0.975095, 9.035733], [-1.430703, 10.770304, 3.011911], [-1.430703, 10.770304, 6.023822], [-1.430703, 10.770304, 9.035733], [0.063446, 4.992491, 1.505956], [0.063446, 4.992491, 4.517867], [0.063446, 4.992491, 7.529778], [2.958625, 7.216202, 1.505956], [2.958625, 7.216202, 4.517867], [2.958625, 7.216202, 7.529778], [2.958625, 7.216202, 10.541689], [0.15883, 1.956554, 12.06472], [0.15883, 1.956554, 15.110783], [0.15883, 1.956554, 18.156846], [2.756393, 2.057553, 12.06472], [2.756393, 2.057553, 15.110783], [2.756393, 2.057553, 18.156846], [2.756393, 2.057553, 0.0], [0.065084, 5.900581, 12.06472], [0.065084, 5.900581, 15.110783], [0.065084, 5.900581, 18.156846], [2.862664, 5.977803, 12.06472], [2.862664, 5.977803, 15.110783], [2.862664, 5.977803, 18.156846], [2.862664, 5.977803, 0.0], [0.171354, 9.820831, 12.06472], [0.171354, 9.820831, 15.110783], [0.171354, 9.820831, 18.156846], [2.768918, 9.921831, 12.06472], [2.768918, 9.921831, 15.110783], [2.768918, 9.921831, 18.156846], [2.768918, 9.921831, 0.0], [4.28229, 0.038611, 10.541688], [4.28229, 0.038611, 13.587751], [4.28229, 0.038611, 16.633814], [4.28229, 0.038611, 19.679877], [1.590981, 3.881639, 13.587751], [1.590981, 3.881639, 16.633814], [1.590981, 3.881639, 19.679877], [4.188544, 3.982639, 10.541688], [4.188544, 3.982639, 13.587751], [4.188544, 3.982639, 16.633814], [4.188544, 3.982639, 19.679877], [-1.260797, 7.895746, 13.587751], [-1.260797, 7.895746, 16.633814], [-1.260797, 7.895746, 19.679877], [1.336767, 7.996745, 10.541688], [1.336767, 7.996745, 13.587751], [1.336767, 7.996745, 16.633814], [1.336767, 7.996745, 19.679877], [-1.354543, 11.839774, 13.587751], [-1.354543, 11.839774, 16.633814], [-1.354543, 11.839774, 19.679877], [2.987971, 4.047449, 12.06472], [2.987971, 4.047449, 15.110783], [2.987971, 4.047449, 18.156846], [-0.060224, 7.830935, 12.06472], [-0.060224, 7.830935, 15.110783], [-0.060224, 7.830935, 18.156846], [-0.060224, 7.830935, 0.0], [1.359402, 1.891743, 10.541688], [1.359402, 1.891743, 13.587751], [1.359402, 1.891743, 16.633814], [1.359402, 1.891743, 19.679877], [1.568345, 9.986641, 13.587751], [1.568345, 9.986641, 16.633814], [1.568345, 9.986641, 19.679877], [4.329321, 1.064589, 12.06472], [4.329321, 1.064589, 15.110783], [4.329321, 1.064589, 18.156846], [-1.401574, 10.813795, 12.06472], [-1.401574, 10.813795, 15.110783], [-1.401574, 10.813795, 18.156846], [-1.401574, 10.813795, 0.0], [0.018053, 4.874603, 10.541688], [0.018053, 4.874603, 13.587751], [0.018053, 4.874603, 16.633814], [0.018053, 4.874603, 19.679877], [2.909695, 7.003781, 13.587751], [2.909695, 7.003781, 16.633814], [2.909695, 7.003781, 19.679877]]}, "structure_after_relaxing_A": {"symbols": ["O", "O", "O", "O", "O", "O", "O", "O", "O", "O", "O", "O", "O", "O", "O", "O", "O", "O", "O", "O", "O", "O", "O", "O", "O", "O", "O", "O", "O", "O", "O", "O", "O", "O", "O", "O", "O", "O", "O", "O", "O", "O", "In", "In", "In", "In", "Al", "Al", "Al", "Al", "Al", "Al", "Al", "Al", "Al", "Al", "Ga", "Ga", "Ga", "Ga", "Al", "Al", "Al", "Ga", "Ga", "Ga", "Ga", "Ga", "Ga", "Ga", "O", "O", "O", "O", "O", "O", "O", "O", "O", "O", "O", "O", "O", "O", "O", "O", "O", "O", "O", "O", "O", "O", "O", "O", "O", "O", "O", "O", "O", "O", "O", "O", "O", "O", "O", "O", "O", "O", "O", "O", "O", "O", "Ga", "Ga", "Ga", "Ga", "Ga", "Ga", "Ga", "Ga", "Ga", "Ga", "Ga", "Ga", "Ga", "Ga", "Ga", "Ga", "Ga", "Ga", "Ga", "Ga", "Ga", "Ga", "Ga", "Ga", "Ga", "Ga", "Ga", "Ga"], "cell": [[5.767, 0.0, 0.0], [-2.839253, 11.878384, 0.0], [0.0, 0.0, 21.202909]], "positions": [[0.153985, 1.840166, 0.057994], [0.165815, 1.795132, 3.032138], [0.17774, 1.760923, 6.023822], [0.140692, 1.834572, 8.978962], [2.659073, 1.878551, 3.036566], [2.657158, 1.869027, 6.023822], [2.682059, 1.895628, 8.979209], [0.093763, 5.936799, -0.038386], [0.129087, 6.034623, 3.00373], [0.135324, 6.05225, 6.023822], [0.102408, 6.008882, 9.065999], [2.893078, 6.157228, 3.028548], [2.897963, 6.174111, 6.023822], [2.875572, 6.148777, 9.017928], [0.188127, 9.847134, 0.041721], [0.143502, 9.851146, 3.019434], [0.14248, 9.848016, 6.023822], [0.136869, 9.838061, 9.042966], [2.741058, 9.961869, 3.030732], [2.740309, 9.961091, 6.023822], [2.73081, 9.97604, 9.019657], [1.413876, 11.819505, 1.509961], [1.402491, 11.819822, 4.517867], [1.396425, 11.81243, 7.527735], [1.47283, 3.756481, 1.494129], [1.449574, 3.752887, 4.517867], [1.467442, 3.763584, 7.546219], [1.528088, 3.843328, 10.658878], [4.356697, 3.919711, 1.481609], [4.366775, 3.938039, 4.517867], [4.360527, 3.952839, 7.547055], [-1.179445, 7.964127, 1.568193], [-1.149983, 7.970535, 4.517867], [-1.149961, 7.963506, 7.530208], [-1.207218, 7.934119, 10.499129], [1.331418, 8.101959, 1.58028], [1.329035, 8.120868, 4.517867], [1.325278, 8.112727, 7.526008], [-1.396428, 11.781651, 1.587084], [-1.397208, 11.716723, 4.517867], [-1.399102, 11.72537, 7.521094], [-1.383308, 11.752594, 10.473661], [2.981662, 4.053775, -0.056303], [2.965951, 4.049569, 3.006592], [2.956943, 4.051447, 6.023822], [2.985979, 4.051769, 9.089286], [0.000752, 7.925361, 3.029979], [-0.007329, 7.940137, 6.023822], [-0.012022, 7.908662, 9.03514], [1.311888, 1.773468, 1.543556], [1.304517, 1.725999, 4.517867], [1.315427, 1.747119, 7.509099], [1.534569, 9.995449, 1.550547], [1.546488, 10.00626, 4.517867], [1.54492, 9.999078, 7.520468], [1.537036, 9.991547, 10.510655], [4.30045, 0.992031, 0.015267], [4.295799, 0.982518, 3.016033], [4.294578, 0.975095, 6.023822], [4.297107, 0.964801, 9.032772], [-1.431243, 10.763099, 3.034604], [-1.430703, 10.770304, 6.023822], [-1.432712, 10.759963, 9.006643], [0.064378, 4.952516, 1.512869], [0.063446, 4.992491, 4.517867], [0.072541, 4.985275, 7.53212], [2.94235, 7.196182, 1.522254], [2.958625, 7.216202, 4.517867], [2.958047, 7.207263, 7.532318], [2.924559, 7.121241, 10.563514], [0.149629, 1.870851, 12.063119], [0.15883, 1.956554, 15.110783], [0.157404, 1.910758, 18.152309], [2.740831, 2.025731, 12.063025], [2.756393, 2.057553, 15.110783], [2.740491, 2.037631, 18.157747], [2.678786, 1.898726, 0.06153], [0.09224, 5.964208, 12.100643], [0.065084, 5.900581, 15.110783], [0.084908, 5.943981, 18.124717], [2.87022, 6.014792, 12.044472], [2.862664, 5.977803, 15.110783], [2.86927, 5.991952, 18.173019], [2.883868, 6.155476, 0.020462], [0.183153, 9.8363, 12.024041], [0.171354, 9.820831, 15.110783], [0.176585, 9.833803, 18.142117], [2.726772, 9.910727, 11.994376], [2.768918, 9.921831, 15.110783], [2.768037, 9.902994, 18.161628], [2.734498, 9.904794, 0.073056], [4.254864, -0.039417, 10.565677], [4.272989, 0.023465, 13.602101], [4.28229, 0.038611, 16.633814], [4.274974, 0.023196, 19.665485], [1.583246, 3.875896, 13.593403], [1.590981, 3.881639, 16.633814], [1.534513, 3.839965, 19.575598], [4.278147, 3.963303, 10.719046], [4.189966, 3.991823, 13.611144], [4.188544, 3.982639, 16.633814], [4.269026, 3.941232, 19.518465], [-1.268685, 7.922859, 13.587287], [-1.260797, 7.895746, 16.633814], [-1.242956, 7.954584, 19.672675], [1.335691, 8.086627, 10.485657], [1.337992, 8.010403, 13.586949], [1.336767, 7.996745, 16.633814], [1.329495, 8.033028, 19.677033], [-1.365652, 11.806992, 13.565777], [-1.354543, 11.839774, 16.633814], [-1.37974, 11.7858, 19.695696], [2.970334, 4.044402, 12.12005], [2.987971, 4.047449, 15.110783], [2.972207, 4.037387, 18.109718], [-0.06145, 7.878128, 12.062954], [-0.060224, 7.830935, 15.110783], [-0.053017, 7.864759, 18.143355], [-0.046974, 7.878716, -0.000714], [1.308934, 1.806954, 10.528086], [1.352293, 1.860451, 13.577865], [1.359402, 1.891743, 16.633814], [1.308774, 1.825681, 19.695563], [1.576071, 9.985796, 13.573425], [1.568345, 9.986641, 16.633814], [1.575914, 9.998297, 19.700132], [4.300763, 1.020916, 12.064252], [4.329321, 1.064589, 15.110783], [4.31258, 1.059863, 18.151896], [-1.427077, 10.782557, 12.031515], [-1.401574, 10.813795, 15.110783], [-1.407027, 10.802378, 18.151388], [-1.423353, 10.790972, 0.041111], [0.035971, 4.948872, 10.58196], [0.017281, 4.886004, 13.5867], [0.018053, 4.874603, 16.633814], [0.028923, 4.916344, 19.629549], [2.909617, 7.013284, 13.58867], [2.909695, 7.003781, 16.633814], [2.921234, 7.088542, 19.652775]]}}, "run_times": ["r²SCAN relaxation of a strained layer in the DFT code, 2 runs (20 atoms): 25 to 58 s each on 16 vCPUs (AMD EPYC, Intel Xeon).", "r²SCAN bands and permittivity of a strained layer in the DFT code, 2 runs (20 atoms): 98 to 128 s each on 16 vCPUs (AMD EPYC, Intel Xeon).", "r²SCAN, HSE06, dielectric-dependent hybrid and spin–orbit levels of a strained layer in the DFT code, 2 runs (20 atoms): 66 to 101 s each on 16 vCPUs (AMD EPYC).", "r²SCAN relaxation of the superlattice (140 atoms): 141 s on 16 vCPUs (Intel Xeon)."]}